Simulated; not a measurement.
{"formula": "Ru2ZnAl3", "space_group": "P4/mmm", "property": "plasma frequency and Fermi velocity", "method": {"name": "r²SCAN", "program": "The DFT code and BoltzTraP2 26.3.1", "known_error": "In our tests on 28 metals, its plasma frequencies missed the measured ones by 13% in the median and were mostly too high, most of all in the magnets Fe and FeSn, at 1.7 and 2.6 times the measured."}, "notes": ["BoltzTraP2 interpolated the bands from 576 irreducible k-points. The sums over the Fermi surface are at 300 K, without spin–orbit coupling. The plasma frequency is Drude's, unscreened. All electrons are taken to have one mean free path λ, which isn't calculated. Correlations that make electrons heavier are left out."], "values": {"plasma_frequency_eV": 5.07, "rms_fermi_velocity_1e5_m_per_s": 7.59, "resistivity_times_mean_free_path_1e-16_ohm_m2": 14.9, "lowest_plasma_frequency_eV": 4.11, "highest_plasma_frequency_eV": 5.49, "resistivity_times_mean_free_path_along_best_axis_1e-16_ohm_m2": 12.8, "resistivity_times_mean_free_path_along_worst_axis_1e-16_ohm_m2": 22.4}, "structure": {"cell": {"a": 3.101, "c": 8.515}, "sites": [["Ru", "2g", 0, 0, 0.3243], ["Zn", "1a", 0, 0, 0], ["Al", "1d", 0.5, 0.5, 0.5], ["Al", "2h", 0.5, 0.5, 0.1791]], "relaxed_in": "r²SCAN", "starting_structure": "a calculated one from the Alexandria database"}, "ground_state": {"method": "r²SCAN", "program": "dft", "energy_above_hull_meV_per_atom": 64, "magnetic_order": "none"}, "notes_on_the_results": {"notes": ["The plasma frequency is 5.49 eV in the ab plane and 4.11 along c, with a root mean square of 5.07. On their own k-mesh, these sums have 0.23 states per eV and atom at the Fermi level.", "The resistivity times λ is 12.8 × 10⁻¹⁶ Ω m² in the ab plane and 22.4 along c, with a harmonic mean of 14.9."]}, "run_times": {"this_property": ["r²SCAN single point with band energies, 4 runs (6 atoms, 588 k-points): from 9 s (bands at 98 k-points) to 16 s (bands at 320 k-points) on 4 vCPUs (AMD EPYC), summing to 49 s.", "r²SCAN single point with band energies (6 atoms, 588 k-points, bands at 576 k-points): 7 s on 16 vCPUs (AMD EPYC).", "BoltzTraP2, band interpolation and Boltzmann transport, 3 runs (6 atoms, 4 bands): from 10 s (98 irreducible k-points) to 14 s (576 irreducible k-points) on 4 vCPUs (AMD EPYC), summing to 36 s.", "Together these used 7.5 vCPU-minutes."]}}